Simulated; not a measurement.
{"formula": "Ti11Se4", "space_group": "C2/m", "property": "a calculation that gave no result", "of": {"calculation": "a slab", "settings": {"faces": 3, "most_electrons": 2100, "hybrid_electrons": 1200, "states": true, "thickness": 12, "hybrid": false}, "face": "(2 0 -1)", "cut": "2 of 2"}, "method": {"name": "a slab, for the crystal as relaxed in r²SCAN", "program": "dft"}, "notes": ["The remaining notes are on the crystal's structure and ground state.", "r²SCAN can give a metal moments that are too large, or that the real one lacks, and can choose the wrong order."], "structure": {"cell": {"a": 25.611, "b": 3.431, "c": 19.249, "beta": 117.97}, "sites": [["Ti", "2a", 0, 0, 0], ["Ti", "4i", 0.0033, 0, 0.2472], ["Ti", "4i", 0.0242, 0, 0.4335], ["Ti", "4i", 0.0839, 0, 0.935], ["Ti", "4i", 0.117, 0, 0.1963], ["Ti", "4i", 0.1173, 0, 0.7102], ["Ti", "4i", 0.1449, 0, 0.3958], ["Ti", "4i", 0.1606, 0, 0.5822], ["Ti", "4i", 0.1996, 0, 0.0991], ["Ti", "4i", 0.2117, 0, 0.93], ["Ti", "4i", 0.271, 0, 0.4652], ["Ti", "4i", 0.2779, 0, 0.2934], ["Ti", "4i", 0.2896, 0, 0.6554], ["Ti", "4i", 0.4026, 0, 0.1668], ["Ti", "4i", 0.4029, 0, 0.9374], ["Ti", "4i", 0.4319, 0, 0.4284], ["Ti", "4i", 0.4883, 0, 0.8745], ["Se", "4i", 0.304, 0, 0.8002], ["Se", "4i", 0.3097, 0, 0.1849], ["Se", "4i", 0.3309, 0, 0.0101], ["Se", "4i", 0.3904, 0, 0.5321], ["Se", "4i", 0.4098, 0, 0.7203], ["Se", "4i", 0.4694, 0, 0.321]], "relaxed_in": "r²SCAN", "starting_structure": "a calculated one from the Materials Project"}, "ground_state": {"method": "r²SCAN", "program": "dft", "energy_above_hull_meV_per_atom": 1, "magnetic_order": "antiferromagnetic"}, "notes_on_the_results": {"notes": ["The slab of (2 0 -1) gave no values. A run needed more time or memory than it was given."]}, "run_times": {"this_calculation": ["The learned potential PET-OMat, first guess at the structure, which DFT may not use (90 atoms): 12 s on 4 vCPUs (Intel Xeon).", "The learned potential PET-OMat, screening and relaxations of candidate slabs, 3 runs (at most 96 atoms): from 1.7 min (1 face) to 3.0 min (3 faces) on 16 vCPUs (AMD EPYC), summing to 6.5 min.", "r²SCAN relaxation in a fixed cell (90 atoms, 18 k-points, spin-polarised, cell with vacuum, 6 steps): 9.6 min on 32 vCPUs (AMD EPYC).", "r²SCAN relaxation in a fixed cell (90 atoms, 18 k-points, spin-polarised, cell with vacuum, 11 steps): 71 s on one H100 GPU.", "r²SCAN single point, 3 runs (90 atoms, spin-polarised): from 23 s (160 k-points) to 40 s (40 k-points, cell with vacuum) on one H100 GPU, summing to 92 s.", "r²SCAN single point, 2 runs (90 atoms, spin-polarised): 13 min (40 k-points, cell with vacuum) and 13 min (144 k-points) on 32 vCPUs.", "r²SCAN relaxation in a fixed cell, 2 runs (90 atoms, spin-polarised, cell with vacuum): 12 min (18 k-points, 9 steps) and 16 min (12 k-points, 11 steps) on 32 vCPUs (AMD EPYC).", "r²SCAN single point, 2 runs (90 atoms, spin-polarised, cell with vacuum): 12 min (24 k-points) and 19 min (32 k-points) on 16 vCPUs (AMD EPYC).", "r²SCAN relaxation in a fixed cell, with its SCF unconverged, 2 runs (90 atoms, 18 k-points, spin-polarised, cell with vacuum): 2.2 to 4.9 h each on 32 vCPUs.", "r²SCAN relaxation in a fixed cell, out of memory (90 atoms, 18 k-points, spin-polarised, cell with vacuum): 13 s on 32 vCPUs (AMD EPYC).", "Together these used 270 vCPU-hours and 2.7 min of an H100."]}}